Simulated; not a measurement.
{"formula": "B2AsP", "space_group": "I-42d", "property": "lattice thermal conductivity", "of": {"temperature_K": 300}, "method": {"name": "the phonons' Boltzmann equation with three-phonon, four-phonon and isotope scattering, and wave-like tunnelling between branches, on forces from r²SCAN", "program": "The DFT code, phono3py 4.13 and FourPhonon 1.3, with our own scripts for the force constants", "known_error": "In our test of r²SCAN near 300 K on 44 crystals that are bonded in three dimensions, it lay typically 13% above single crystals' measured values and 50% above polycrystals', and one in ten was off by a factor of 2."}, "notes": ["As and P are ordered here on sites with like surroundings, over which a real sample may mix them at random. The conductivity is the ordered model's. Scattering by disorder is left out, so the disordered alloy's may be several times lower, above all where it mixes unlike masses.", "The conductivity is a mean over directions, for the perfect lattice as it is at 0 K, whether or not that survives to this temperature.", "The force constants were fitted to the forces in 140 randomly displaced supercells, with Born charges found by perturbation theory with r²SCAN.", "The strongest bonds set the cubic forces' share, which says little of a loosely held atom.", "The carriers' medians are weighted by the heat that each mode carries, and that of the free path needn't be the product of the other two. These medians follow whichever modes still carry the heat, so more scattering can raise them.", "Branches are counted from the lowest at each wavevector.", "The phonons' mesh has 1,210 wavevectors, and a listed mode's share of the heat is that of all its equivalent wavevectors together. The modes nearest Γ also stand for the longer waves that the mesh misses, so their shares, and those of the lowest frequencies, depend on the mesh.", "The grains' walls are taken to scatter every phonon.", "Wavevectors q are in the reciprocal axes of the conventional cell.", "The remaining notes are on the crystal's structure and ground state.", "The gap in r²SCAN is typically 20 to 30% too narrow, by our tests."], "structure": {"cell": {"a": 4.659, "c": 9.305}, "sites": [["B", "8d", 0.2684, 0.25, 0.125], ["As", "4a", 0, 0, 0], ["P", "4b", 0, 0, 0.5]], "relaxed_in": "r²SCAN", "starting_structure": "a calculated one from the Alexandria database"}, "values": {"conductivity_W_per_m_K": 260, "conductivity_by_axis_W_per_m_K": {"a": 260, "b": 260, "c": 260}, "isotopically_pure_conductivity_W_per_m_K": 270, "conductivity_in_100_nm_grains_W_per_m_K": 41, "frequency_below_which_heat_is_carried_in_100_nm_grains_cm-1": {"50%": 172, "90%": 307}, "percent_of_heat_by_the_lowest_three_branches_in_100_nm_grains": 64, "lattice_thermal_diffusivity_mm2_per_s": 130, "isochoric_heat_capacity_MJ_per_m3_K": 2.08, "heat_carriers": {"median_free_path_nm": 750, "median_speed_km_per_s": 4.9, "median_lifetime_ps": 160, "percent_of_heat_capacity_that_carries_half_the_heat": 2.2}, "frequency_below_which_heat_is_carried_cm-1": {"50%": 132, "90%": 199}, "percent_of_heat_by_frequency_cm-1": {"0 to 50": 6, "50 to 75": 17, "75 to 100": 13, "100 to 125": 11, "125 to 150": 19, "150 to 175": 18, "175 to 200": 7, "200 to 225": 4, "225 to 250": 2, "over 250": 4}, "percent_of_heat_by_branch": {"1": 37, "2": 27, "3": 25, "4": 3, "5": 2, "6": 2, "7 to 24": 4}, "modes_that_carry_the_most_heat": [{"branch": 3, "at": "q = (1/11, 0, 0)", "equivalent_wavevectors": 4, "frequency_cm-1": 57, "speed_km_per_s": 8.7, "lifetime_ps": 860, "percent_of_heat": 5.8}, {"branch": 1, "at": "q = (1/11, 0, 1/5)", "equivalent_wavevectors": 8, "frequency_cm-1": 52, "speed_km_per_s": 5.2, "lifetime_ps": 1200, "percent_of_heat": 5.7}, {"branch": 1, "at": "q = (1/11, 1/11, 0)", "equivalent_wavevectors": 4, "frequency_cm-1": 49, "speed_km_per_s": 5.2, "lifetime_ps": 1400, "percent_of_heat": 3.1}, {"branch": 3, "at": "q = (0, 0, 1/5)", "equivalent_wavevectors": 2, "frequency_cm-1": 62, "speed_km_per_s": 8.5, "lifetime_ps": 550, "percent_of_heat": 2.0}, {"branch": 3, "at": "q = (1/11, 0, 1/5)", "equivalent_wavevectors": 8, "frequency_cm-1": 89, "speed_km_per_s": 8.7, "lifetime_ps": 150, "percent_of_heat": 1.9}, {"branch": 1, "at": "q = (2/11, 1/11, 1/5)", "equivalent_wavevectors": 16, "frequency_cm-1": 89, "speed_km_per_s": 5.2, "lifetime_ps": 270, "percent_of_heat": 1.9}, {"branch": 3, "at": "q = (2/11, 1/11, 1/5)", "equivalent_wavevectors": 16, "frequency_cm-1": 146, "speed_km_per_s": 7.8, "lifetime_ps": 120, "percent_of_heat": 1.7}, {"branch": 1, "at": "q = (2/11, 1/11, 2/5)", "equivalent_wavevectors": 16, "frequency_cm-1": 104, "speed_km_per_s": 4.2, "lifetime_ps": 270, "percent_of_heat": 1.1}], "heat_capacity_weighted_anharmonic_linewidth_percent_of_frequency": 0.12, "cubic_forces_at_classical_thermal_displacements_percent_of_harmonic": 11, "four_phonon_percent_of_heat_carrying_phonons_scattering": 3, "tunnelling_percent_of_conductivity": 0}, "ground_state": {"method": "r²SCAN", "program": "dft", "energy_above_hull_meV_per_atom": 17, "magnetic_order": "none"}, "notes_on_the_results": {"notes": ["The conductivity would be 4% higher without four-phonon scattering, and 1% lower in the relaxation-time approximation.", "Our own correction for the longest sound waves, which phono3py's mesh samples poorly, gives 10% of the conductivity.", "By the fitted force constants, the lowest optical mode at Γ is 224 cm⁻¹, moving the atoms mostly perpendicular to c, with 88% of its kinetic energy on As; and the lowest mode of the waves that double the cell, at q = (1/2, 1/2, 0), is 164 cm⁻¹, with 84% of its kinetic energy on As and 10% on B.", "A separate calculation of its harmonic spectrum, by frozen waves, found no imaginary mode at its own wavevectors."]}, "run_times": {"this_property": ["Drawing of randomly displaced supercells: 2 s on 4 vCPUs (AMD EPYC).", "r²SCAN single point, 134 runs: from 9 s (24 atoms, 18 k-points) to 22 s (40 atoms, 12 k-points) on 4 vCPUs (AMD EPYC), summing to 34 min.", "r²SCAN single point, 10 runs: from 7 s (24 atoms, 48 k-points) to 15 s (40 atoms, 36 k-points) on 16 vCPUs (AMD EPYC), summing to 97 s.", "r²SCAN DFPT permittivity and Born charges with their ground state (8 atoms, 128 k-points, 432-point k-mesh for the density and further k-points of its own for the field's response): 33 s on 4 vCPUs (AMD EPYC).", "phono3py and FourPhonon, phonon Boltzmann transport with three-phonon scattering and randomly sampled four-phonon processes, after a fit of force constants to given forces (8 atoms, 1,210 three-phonon q-points): 3.9 min on 16 vCPUs (AMD EPYC).", "Together these used 3.8 vCPU-hours."]}}